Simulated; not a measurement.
{"formula": "Na5AgAs2", "space_group": "P6_3/mmc", "property": "spin–orbit splittings at the band edges", "method": {"name": "r²SCAN with spin–orbit coupling", "program": "dft", "known_error": "In our tests on 11 semiconductors with no atom heavier than tellurium, r²SCAN's split-off energies were typically 5% under the measured ones (in Carrier and Wei, arXiv:cond-mat/0403409), while its gaps are usually too narrow, and its spin splittings have had only one test against measurement (Sakano et al., arXiv:1205.3005)."}, "notes": ["The bands, and so the gap, were made self-consistent with spin–orbit coupling, with no atom moved.", "The crystal has an inversion, which with time reversal keeps every level twofold, so no band's spins are split."], "caution": "The crystal's structure or ground state is in some doubt; see the notes after the results.", "structure": {"cell": {"a": 5.061, "c": 17.833}, "sites": [["Na", "2c", "1/3", "2/3", 0.25], ["Na", "4e", 0, 0, 0.1353], ["Na", "4f", "1/3", "2/3", 0.0521], ["Ag", "2d", "1/3", "2/3", 0.75], ["As", "4f", "1/3", "2/3", 0.6121]], "relaxed_in": "r²SCAN+rVV10", "starting_structure": "a calculated one from the Alexandria database"}, "values": {"r²SCAN_gap_without_the_coupling_eV": 0.76, "r²SCAN_gap_with_the_coupling_eV": 0.68, "valence_top_at": "Γ", "conduction_bottom_at": "Γ", "valence_spin_splitting_meV": 0, "valence_spin_splitting_coefficient_α_eV_Å": 0, "conduction_spin_splitting_meV": 0, "conduction_spin_splitting_coefficient_α_eV_Å": 0}, "ground_state": {"method": "r²SCAN+rVV10", "program": "dft", "energy_above_hull_meV_per_atom": 34, "magnetic_order": "none"}, "notes_on_the_results": {"notes": ["Without the coupling, neither edge is a threefold level that lies clear of the other bands, so no split-off energy is given.", "The remaining notes are on the crystal's structure and ground state.", "At its size, the gap in r²SCAN+rVV10 is typically 20 to 40% too narrow, by our tests, and can be under half the real one."]}, "run_times": {"this_property": ["r²SCAN single point, 2 runs (16 atoms): 20 s (50 k-points) and 33 s (192 k-points) on 4 vCPUs (Intel Xeon).", "r²SCAN single point with band energies (16 atoms, 72 k-points, bands at 56 k-points): 13 s on 16 vCPUs (Intel Xeon).", "r²SCAN single point with band energies (16 atoms, 72 k-points, bands at 3 k-points): 24 s on 4 vCPUs (Intel Xeon).", "r²SCAN+SOC single point with band energies (16 atoms, 54 k-points, with a search for the band edges over many further k-points): 23 s on 16 vCPUs (Intel Xeon).", "Together these used 15 vCPU-minutes."]}}